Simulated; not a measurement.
{"material": "amorphous SiO₂/largely crystalline HfO₂ with an oxide layer of 75% Ra and 25% Y", "family": "dipole layers between amorphous silica and largely crystalline hafnia", "design": {"dopant": "Ra", "codopant": "Y", "share": 25}, "added_cations_1e14_per_cm2": {"Ra": 5.44, "Y": 1.81}, "method": "Learned potentials made this structure. NEP89 quenched the two films, and PET-MAD relaxed them, and then, with every mass set to 25 u, melted the middle of the stack at 5000 K, held it at 3200 K for 4.5 ps, cooled it to 1400 K in 9 ps and then to 100 K, and relaxed it. r²SCAN at 500 eV (PAW, Γ point, dipole correction) then relaxed it for up to 12 steps, towards 0.12 eV/Å. Atoms tagged 0 stayed where the potentials put them, and those tagged 2 moved as one body. The undoped stacks' and crystalline oxides' values were calculated beforehand in the DFT code, with the same PAW files. A threshold shift is the vacuum step of a blank, which is the same stack with a layer of HfO₂, less this stack's.", "check_against_measurements": "This method missed its check: for six elements, differences between mean shifts were 0.32 V off, where 0.25 was allowed and predicting no change gives 0.44. That supports a large change's direction, and not its size. The other quantities are unchecked. No measured shift was compared for Ra. Measured with Y alone, in other stacks: −0.14 V for 0.1 nm of its oxide, and −0.22 V for 0.7 nm (Zheng et al., IEEE Transactions on Electron Devices, 2022).", "limits": "There is no silicon channel, gate metal or fixed charge, and the layer was put at the interface by hand. The potentials have no explicit long-range electrostatics. PET-MAD's energies favour large dipoles more than r²SCAN's do, so it probably exaggerates differences between layers. The slab's free faces can set its gap. The melt's height is fixed by an assumed volume for each oxide, which the added thickness mostly repeats.", "note": "This is one small glass. Its step scatters from glass to glass by 0.6 to 1.2 V, depending on the layer, so only the mean of many is a prediction. A state's shares are as the DFT code divides it among the atoms, and another division would give other shares.", "zero_of_the_shifts": "The blank only adds HfO₂ to HfO₂, which should shift nothing, yet its vacuum step lies 0.26 ± 0.05 V from that of the stack with no layer, for an unknown cause. So the zero of these shifts is unsure by about that much, and those from the blank were mostly more negative than the measured ones.", "threshold_shift_of_all_cells_V": {"mean": -0.952, "standard_error": 0.089, "cells": 128, "mean_from_the_stack_with_no_layer": -0.687}, "r2SCAN": {"vacuum_step_hafnia_less_silica_eV": -0.447, "slab_gap_eV": 4.029, "highest_filled_state_shares": {"Si": 0.0, "O": 0.95, "Hf": 0.05, "Ra": 0.0, "Y": 0.0}, "lowest_empty_state_shares": {"Si": 0.03, "O": 0.58, "Hf": 0.08, "Ra": 0.23, "Y": 0.08}, "threshold_shift_V": -1.18, "largest_force_left_eV_per_angstrom": 0.395, "dopants": {"Ra": {"effective_coordination_number": 6.67, "oxygen_bond_angstrom": 2.862, "share_of_its_oxygens_on_Si": 0.31, "share_of_its_oxygens_on_Hf": 0.74}, "Y": {"effective_coordination_number": 5.17, "oxygen_bond_angstrom": 2.265, "share_of_its_oxygens_on_Si": 0.5, "share_of_its_oxygens_on_Hf": 0.5}}, "Si_O_Si_bridges": 44, "oxygens_on_one_Si": 8, "O_O_bonds": 0}, "structure_from_the_learned_potentials": {"cell_angstrom": [10.5, 10.5, 30.0], "elements": "Si Si O O Si O O Si O Si Si Si O O O O Si Si O O O O Si O O O O O Si O Si O O O O O Si O Si O Si O O O O O O O O O Si O Si Si Si Si O Si O O O O O Si Si O O O O O O Si O O O O O O Hf O O O O O Hf O O Hf O Hf O O Hf O O O Hf Hf O Hf Hf O O Hf O O O O Hf Hf O Hf Hf Hf O O O O Hf O O O O O O O Hf O Hf Hf O O Hf O O O O Hf Hf Hf O Hf O O Ra O O Ra Y Ra Y Ra O O Ra O O O Ra O O", "tags": "10011110111001011101001010100101101010011100011111101000111000010011101011221221211222222111112112122221121222212121111222111111212221212121112211111111111111111", "positions_angstrom": [[6.2, 4.482, 13.815], [10.06, 7.42, 6.388], [2.42, 7.739, 7.527], [3.408, 7.998, 9.854], [5.818, 7.652, 13.103], [0.697, 3.535, 9.494], [5.066, 1.987, 10.675], [6.4, 3.985, 6.935], [4.999, 9.866, 10.374], [1.536, 1.71, 12.104], [7.637, 9.942, 12.196], [7.18, 6.887, 6.082], [9.618, 8.591, 7.44], [0.621, 9.975, 16.365], [2.889, 2.609, 8.451], [0.574, 9.68, 9.918], [10.221, 3.512, 10.746], [7.724, 4.417, 9.687], [6.654, 5.325, 5.992], [10.398, 5.002, 11.425], [2.307, 5.9, 5.731], [6.117, 7.909, 5.351], [5.106, 3.547, 11.065], [0.992, 3.598, 6.925], [3.946, 4.269, 10.182], [8.722, 7.001, 5.522], [7.123, 0.526, 11.108], [6.251, 1.048, 8.498], [8.091, 9.01, 7.805], [5.178, 3.84, 12.664], [3.432, 8.661, 8.377], [2.098, 1.11, 10.668], [0.071, 2.381, 11.812], [0.709, 1.144, 8.372], [6.414, 4.286, 10.553], [4.889, 4.062, 7.504], [9.396, 6.294, 11.167], [2.571, 5.163, 8.205], [4.986, 8.916, 5.976], [10.172, 7.51, 10.481], [1.619, 0.247, 9.362], [4.581, 7.505, 12.039], [0.806, 8.001, 5.484], [0.138, 6.085, 7.149], [6.625, 2.439, 6.353], [2.946, 10.172, 14.671], [9.202, 9.607, 11.802], [6.251, 6.136, 13.52], [2.467, 2.721, 12.894], [8.726, 3.269, 10.218], [4.063, 8.754, 11.111], [2.778, 10.134, 8.369], [9.679, 9.042, 10.331], [1.266, 2.675, 8.26], [3.678, 4.028, 8.571], [6.469, 0.862, 6.874], [8.31, 5.865, 10.063], [2.096, 9.662, 13.407], [7.695, 10.437, 13.718], [7.447, 4.266, 8.134], [7.717, 10.283, 6.818], [4.834, 8.659, 7.583], [3.55, 8.438, 5.29], [5.877, 0.719, 10.087], [1.484, 5.181, 6.979], [7.299, 7.582, 7.568], [1.07, 0.43, 13.07], [8.339, 9.308, 9.4], [6.838, 8.52, 12.18], [5.354, 0.035, 5.949], [3.012, 9.468, 12.087], [2.321, 7.546, 5.912], [0.045, 0.237, 19.796], [0.581, 1.863, 17.724], [3.753, 4.31, 24.659], [6.199, 7.805, 24.707], [7.628, 4.352, 21.029], [6.518, 6.053, 22.895], [7.635, 0.805, 23.175], [2.538, 4.893, 15.724], [3.798, 6.05, 22.699], [7.811, 4.249, 13.91], [2.513, 9.54, 18.68], [9.052, 9.552, 22.698], [7.636, 4.304, 23.181], [9.006, 7.805, 24.656], [3.752, 0.806, 24.65], [2.387, 7.802, 23.177], [6.194, 0.8, 24.7], [3.374, 6.069, 20.318], [5.928, 2.133, 20.049], [10.176, 6.521, 17.725], [1.148, 2.049, 19.61], [8.575, 0.402, 16.096], [9.0, 0.807, 24.651], [3.066, 2.509, 19.061], [2.642, 9.563, 16.626], [10.3, 6.052, 24.284], [2.567, 7.765, 21.055], [2.387, 4.304, 23.181], [5.052, 9.551, 24.278], [6.517, 2.555, 22.893], [1.272, 9.553, 22.897], [8.333, 7.367, 17.408], [8.302, 1.685, 18.469], [6.197, 4.3, 24.71], [2.575, 7.645, 16.28], [9.046, 2.558, 22.699], [5.049, 6.051, 24.286], [2.384, 0.805, 23.179], [3.797, 2.561, 22.7], [1.658, 9.472, 20.449], [7.638, 7.802, 23.18], [8.016, 2.424, 20.293], [1.268, 6.052, 22.89], [7.891, 0.58, 21.051], [2.395, 5.905, 18.585], [7.617, 7.853, 21.019], [9.747, 0.314, 17.693], [9.004, 4.31, 24.656], [3.8, 9.55, 22.694], [1.267, 2.553, 22.889], [8.849, 9.123, 18.535], [7.64, 6.089, 18.844], [2.48, 4.315, 21.047], [0.058, 8.289, 20.696], [4.207, 2.919, 20.587], [6.576, 8.394, 17.285], [10.299, 9.552, 24.286], [6.6, 6.087, 20.465], [0.949, 7.801, 24.706], [0.943, 0.805, 24.708], [5.049, 2.553, 24.285], [2.323, 0.837, 21.013], [0.947, 4.301, 24.707], [5.018, 7.164, 19.773], [3.756, 7.804, 24.649], [8.946, 9.36, 20.564], [10.298, 2.554, 24.283], [8.725, 6.152, 14.487], [7.672, 5.827, 16.197], [1.412, 6.121, 16.779], [6.523, 9.552, 22.887], [9.046, 6.055, 22.698], [8.59, 3.323, 16.432], [5.451, 8.367, 14.472], [5.479, 4.067, 15.186], [5.292, 9.882, 19.39], [6.481, 9.814, 15.695], [4.985, 6.252, 16.731], [9.798, 9.743, 14.473], [2.089, 5.826, 13.138], [1.097, 8.447, 13.713], [4.987, 4.731, 20.287], [3.301, 2.49, 15.438], [4.534, 10.351, 16.79], [10.493, 5.614, 15.107], [8.709, 8.051, 15.341], [10.307, 5.658, 20.348], [8.943, 6.751, 12.615], [10.036, 3.092, 20.063]]}, "structure_after_r2SCAN": {"cell_angstrom": [10.5, 10.5, 30.0], "elements": "Si Si O O Si O O Si O Si Si Si O O O O Si Si O O O O Si O O O O O Si O Si O O O O O Si O Si O Si O O O O O O O O O Si O Si Si Si Si O Si O O O O O Si Si O O O O O O Si O O O O O O Hf O O O O O Hf O O Hf O Hf O O Hf O O O Hf Hf O Hf Hf O O Hf O O O O Hf Hf O Hf Hf Hf O O O O Hf O O O O O O O Hf O Hf Hf O O Hf O O O O Hf Hf Hf O Hf O O Ra O O Ra Y Ra Y Ra O O Ra O O O Ra O O", "tags": "10011110111001011101001010100101101010011100011111101000111000010011101011221221211222222111112112122221121222212121111222111111212221212121112211111111111111111", "positions_angstrom": [[6.421, 4.355, 13.622], [10.06, 7.42, 6.388], [2.42, 7.739, 7.527], [3.378, 7.974, 9.84], [5.907, 7.541, 13.034], [0.822, 3.546, 9.538], [4.807, 1.682, 10.709], [6.4, 3.985, 6.935], [5.166, 9.654, 10.179], [1.619, 1.687, 12.086], [7.685, 9.884, 12.157], [7.18, 6.887, 6.082], [9.618, 8.591, 7.44], [0.919, 9.671, 16.212], [2.889, 2.609, 8.451], [0.582, 9.534, 9.805], [10.298, 3.516, 10.759], [7.706, 4.19, 9.703], [6.654, 5.325, 5.992], [10.357, 5.026, 11.382], [2.307, 5.9, 5.731], [6.117, 7.909, 5.351], [5.047, 3.249, 11.028], [0.992, 3.598, 6.925], [4.019, 4.198, 10.173], [8.722, 7.001, 5.522], [7.084, 0.512, 11.145], [6.251, 1.048, 8.498], [8.091, 9.01, 7.805], [5.314, 3.726, 12.548], [3.432, 8.661, 8.377], [2.021, 1.055, 10.627], [0.168, 2.442, 11.884], [0.709, 1.144, 8.372], [6.436, 3.498, 10.313], [4.889, 4.062, 7.504], [9.262, 6.246, 11.167], [2.571, 5.163, 8.205], [4.986, 8.916, 5.976], [9.876, 7.391, 10.222], [1.582, 0.194, 9.34], [4.636, 7.443, 11.986], [0.806, 8.001, 5.484], [0.138, 6.085, 7.149], [6.625, 2.439, 6.353], [3.174, 10.167, 14.574], [9.25, 9.578, 11.705], [6.207, 5.99, 13.425], [2.661, 2.682, 12.738], [8.893, 3.188, 10.086], [4.17, 8.694, 11.048], [2.778, 10.134, 8.369], [9.648, 8.983, 10.235], [1.266, 2.675, 8.26], [3.678, 4.028, 8.571], [6.469, 0.862, 6.874], [7.982, 5.638, 10.372], [2.321, 9.654, 13.318], [7.816, 10.329, 13.679], [7.447, 4.266, 8.134], [7.717, 10.283, 6.818], [4.834, 8.659, 7.583], [3.55, 8.438, 5.29], [5.864, 0.624, 10.072], [1.484, 5.181, 6.979], [7.299, 7.582, 7.568], [1.222, 0.401, 13.05], [8.304, 9.385, 9.361], [6.886, 8.458, 12.094], [5.354, 0.035, 5.949], [3.286, 9.616, 12.009], [2.321, 7.546, 5.912], [0.499, -0.018, 19.605], [1.136, 1.558, 17.524], [4.223, 4.036, 24.458], [6.668, 7.53, 24.506], [8.086, 4.09, 20.829], [6.988, 5.779, 22.693], [8.104, 0.531, 22.973], [2.966, 4.766, 15.564], [4.267, 5.775, 22.497], [8.041, 4.225, 13.517], [2.927, 9.26, 18.516], [9.521, 9.278, 22.496], [8.105, 4.03, 22.979], [9.475, 7.531, 24.454], [4.222, 0.531, 24.448], [2.856, 7.528, 22.975], [6.663, 0.526, 24.498], [3.799, 5.794, 20.1], [6.384, 1.867, 19.85], [10.597, 6.419, 17.542], [1.638, 1.793, 19.414], [8.913, 0.174, 15.952], [9.469, 0.533, 24.45], [3.55, 2.29, 18.807], [2.966, 9.395, 16.486], [10.769, 5.778, 24.082], [2.99, 7.477, 20.861], [2.856, 4.03, 22.98], [5.521, 9.276, 24.077], [6.986, 2.281, 22.691], [1.741, 9.279, 22.695], [8.717, 7.142, 17.242], [8.79, 1.569, 18.264], [6.667, 4.026, 24.509], [2.995, 7.503, 16.122], [9.515, 2.284, 22.497], [5.518, 5.777, 24.085], [2.853, 0.53, 22.978], [4.266, 2.286, 22.499], [2.083, 9.2, 20.269], [8.108, 7.528, 22.979], [8.514, 2.185, 20.113], [1.737, 5.778, 22.688], [8.35, 0.333, 20.853], [2.808, 5.673, 18.379], [8.055, 7.587, 20.82], [10.15, 0.126, 17.523], [9.473, 4.036, 24.455], [4.269, 9.276, 22.493], [1.736, 2.279, 22.688], [9.201, 8.942, 18.35], [8.026, 5.828, 18.642], [2.924, 4.029, 20.843], [0.479, 8.03, 20.501], [4.668, 2.635, 20.369], [6.933, 8.164, 17.165], [10.768, 9.278, 24.084], [7.026, 5.822, 20.266], [1.418, 7.526, 24.505], [1.412, 0.53, 24.507], [5.518, 2.279, 24.084], [2.817, 0.573, 20.811], [1.416, 4.027, 24.505], [5.438, 6.878, 19.572], [4.225, 7.529, 24.447], [9.38, 9.103, 20.358], [10.767, 2.279, 24.082], [9.125, 5.934, 14.369], [8.079, 5.571, 16.02], [1.812, 5.988, 16.569], [6.992, 9.277, 22.685], [9.515, 5.781, 22.497], [8.343, 2.881, 16.022], [5.629, 8.238, 14.428], [5.933, 3.75, 15.035], [5.738, 9.595, 19.299], [6.725, 9.621, 15.647], [5.353, 6.034, 16.587], [10.025, 9.518, 14.342], [2.432, 5.45, 12.954], [1.379, 8.384, 13.522], [5.422, 4.453, 20.105], [3.582, 2.286, 15.58], [4.858, 10.251, 16.655], [10.932, 5.481, 14.873], [9.056, 7.808, 15.227], [10.736, 5.411, 20.102], [8.988, 6.859, 12.595], [10.539, 2.794, 19.917]]}, "run_times": ["melt and quench of 2 cells with the learned potential PET-MAD, 64 runs (161 atoms): 4,298 to 8,013 s each on 4 vCPUs (AMD EPYC).", "r²SCAN relaxation, 128 runs (161 atoms): 317 to 2,439 s each on 16 vCPUs (AMD EPYC, Intel Xeon).", "HSE06 single point, 4 runs (161 atoms): 705 to 939 s each on 16 vCPUs (AMD EPYC, Intel Xeon)."]}